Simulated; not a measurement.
{"formula": "Rb2MgV3F12", "space_group": "C2/m", "property": "electric field gradients and quadrupole couplings", "method": {"name": "r²SCAN+U (U = 1 eV on V)", "program": "dft", "known_error": "These runs use the DFT code's usual PAW data, as the ground state did."}, "notes": ["The gradients are for atoms at rest. Vzz is the tensor's principal value of largest size. A coupling is the size of eQVzz/h, for the isotope's tabulated quadrupole moment Q (Stone, IAEA, INDC(NDS)-0833, 2021). A site's number counts its element's sites in the structure's order.", "The gradients are those of the magnetic state, whose order, uneven filling of the orbitals or slight distortion can give a site a gradient or an asymmetry that the structure's symmetry forbids. Where it makes a site's atoms differ, the largest is given. An NQR line leaves out the hyperfine field of that order, which would split it.", "The remaining notes are on the crystal's structure and ground state.", "r²SCAN+U can choose the wrong magnetic order, or give one to a crystal that really has none.", "With a U, an order of the d orbitals can distort a crystal far more than it really does."], "caution": "Some of these results are doubtful; see the notes after them.", "values": {"sites": {"Rb": {"Vzz_1e21_V_per_m2": 0.75, "asymmetry": 0.2, "isotope": "87Rb", "quadrupole_coupling_size_MHz": 2.43, "highest_NQR_line_MHz": 1.22}, "Mg": {"Vzz_1e21_V_per_m2": 0.63, "asymmetry": 0.59, "isotope": "25Mg", "quadrupole_coupling_size_MHz": 3.02, "highest_NQR_line_MHz": 0.854}, "V1": {"Vzz_1e21_V_per_m2": -7.77, "asymmetry": 0.1, "Vzz_axis": "at 84° to its shortest bond (to F)", "isotope": "51V", "quadrupole_coupling_size_MHz": 9.77, "highest_NQR_line_MHz": 2.09}, "V2": {"Vzz_1e21_V_per_m2": -3.17, "asymmetry": 0.68, "Vzz_axis": "at 66° to its shortest bond (to F)", "isotope": "51V", "quadrupole_coupling_size_MHz": 3.98, "highest_NQR_line_MHz": 0.811}, "F1": {"Vzz_1e21_V_per_m2": 5.74, "asymmetry": 0.16}, "F2": {"Vzz_1e21_V_per_m2": 5.61, "asymmetry": 0.31}, "F3": {"Vzz_1e21_V_per_m2": 6.97, "asymmetry": 0.55}, "F4": {"Vzz_1e21_V_per_m2": 5.06, "asymmetry": 0.47}}}, "structure": {"cell": {"a": 12.617, "b": 7.297, "c": 7.313, "beta": 124.45}, "sites": [["Rb", "4i", 0.3711, 0, 0.6368], ["Mg", "2a", 0, 0, 0], ["V", "2c", 0, 0, 0.5], ["V", "4e", 0.25, 0.25, 0], ["F", "4i", 0.064, 0, 0.3176], ["F", "4i", 0.3218, 0, 0.0793], ["F", "8j", 0.1244, 0.1933, 0.6738], ["F", "8j", 0.1255, 0.196, 0.0748]], "relaxed_in": "r²SCAN+U (U = 1 eV on V)", "starting_structure": "a calculated one from the Alexandria database"}, "ground_state": {"method": "r²SCAN+U", "program": "dft", "energy_above_hull_meV_per_atom": 9, "magnetic_order": "ferromagnetic", "kind_of_order_is_decided_in_this_method": false}, "notes_on_the_results": {"notes": ["By Löwdin's projections in the DFT code, V1's d orbitals hold 3.09 electrons, and dxy + dx²−y² − (dxz + dyz)/2 − dz² is −0.58, with z along the axis of Vzz; V2's d orbitals hold 3.26 electrons, and dxy + dx²−y² − (dxz + dyz)/2 − dz² is −0.35, with z along the axis of Vzz. These counts move charge from anions to cations, so they compare only between sites with like neighbours, and to about 0.03 electron. A positive imbalance makes Vzz more positive, but uneven p orbitals, which aren't counted, often outweigh it.", "At Rb, Mg, F1, F2, F3 and F4, a coarser mesh of k-points may change the gradient by up to a quarter, or by 0.04 × 10²¹ V/m² where it is small.", "The remaining notes are on the crystal's structure and ground state.", "The crystal's structure is within 0.1 Å of space group R-3m.", "The crystal's relaxation began in space group R-3m with 18 atoms in the primitive cell, and didn't keep that symmetry.", "The magnetic order is undecided, since an order that lay near or below parallel spins in rougher runs has no final run on this structure.", "The electrons with a U may settle in several states, and this is the lowest that a search found in this cell."]}, "run_times": {"this_property": ["r²SCAN+U single point with electric field gradients (18 atoms, 700 k-points, spin-polarised): 2.4 min on 16 vCPUs (Intel Xeon).", "r²SCAN+U single point with electric field gradients on a coarser k-mesh as a check (18 atoms, 7×7×7 k-mesh, spin-polarised): 90 s on 16 vCPUs (Intel Xeon).", "r²SCAN+U single point (18 atoms, 5×5×5 k-mesh, spin-polarised): 36 s on 16 vCPUs (Intel Xeon).", "Together these used 72 vCPU-minutes."]}}